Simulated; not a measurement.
{"formula": "Cu3FeS4", "space_group": "I-42m", "property": "Bader charges", "method": {"name": "r²SCAN, with Bader's analysis of the density", "program": "our DFT code", "known_error": "In our tests on over 100 crystals, our DFT code's and VASP's mean charges of an element differed by 0.01 e in the median, and by about 0.3 e at most, in perchlorates, where our DFT code's match a calculation with all the electrons."}, "notes": ["A Bader charge is not an oxidation state: in a salt it's usually smaller, and in an alloy it also counts how the atoms share the space.", "Our own script averages the atoms' charges, and gives any maximum of the density on a bond between two like atoms of a non-metal or metalloid to those atoms.", "Electrons between the atoms, as in an electride, count as an atom's unless the density has a maximum there.", "The remaining notes are on the crystal's structure and ground state.", "Without a U, r²SCAN can turn an insulating sulfide or selenide with moments into a metal, as r²SCAN did GaV₄S₈ in our tests, though most such metals had no gap in HSE06 either.", "r²SCAN can give a metal moments that are too large, or that the real one lacks, and can choose the wrong order."], "structure": {"cell": {"a": 5.217, "c": 10.362}, "sites": [["Cu", "2a", 0, 0, 0], ["Cu", "4d", 0, 0.5, 0.25], ["Fe", "2b", 0, 0, 0.5], ["S", "8i", 0.2477, 0.2477, 0.3758]], "relaxed_in": "r²SCAN", "starting_structure": "a calculated one from the Materials Project"}, "values": {"mean_charges_e": {"Cu": 0.64, "Fe": 1.17, "S": -0.77}, "mean_basin_volumes_Å3": {"Cu": 12.8, "Fe": 11.7, "S": 22.7}}, "ground_state": {"method": "r²SCAN", "program": "our DFT code", "energy_above_hull_meV_per_atom": 5, "magnetic_order": "ferromagnetic"}, "run_times": {"this_property": ["Our DFT code, r²SCAN single point with Bader charges (8 atoms, 600 k-points, spin-polarised): 40 s on 4 vCPUs (AMD EPYC)."]}}